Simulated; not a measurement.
{"formula": "PdAg2Al6", "space_group": "Immm", "property": "optical response and colour of a metal", "method": {"name": "r²SCAN", "program": "dft", "known_error": "In our tests on 21 metals, its reflectance near 633 nm missed the measured one by 4 percentage points in the median, but by 19 to 28 in copper, TiN and AuAl₂, and in an earlier test by 38 in VN."}, "notes": ["The spectrum is that of independent particles, without local fields or spin–orbit coupling. The free electrons' damping isn't calculated, but taken as 0.1 eV. The transitions between bands are smeared by 0.1 eV, and their lifetimes, which would smooth peaks and dips, are left out.", "A reflectance is a flat surface's at normal incidence, and the colour is that of its mirror reflection in daylight. They and ε are means over polarisations. The film is free-standing and has that mean ε, and the sunlight is AM1.5G. The sphere is far smaller than the wavelength, and a value for a range is a mean over photon energy. The dip is the lowest clear local minimum from 390 to 750 nm, and its place is only rough.", "r²SCAN puts the filled d bands of Ag too high, so any transitions from them begin too low, in a true metal by some tenths of an eV.", "The lowest plasmon is taken as the first energy at which ε₁ rises through zero with an ε₂ under 2, or under 5 if that zero is sharp. The strongest peak of energy loss can lie far higher. Over 8 eV ε₁ often grazes zero, so the plasmon can be many eV wide, and another zero could have counted. Its energy hasn't been tested against measurement."], "values": {"unscreened_plasma_energy_of_free_electrons_eV": 7.87, "least_unscreened_plasma_energy_over_polarisations_eV": 7.72, "polarisation_of_plasmon_and_onset": "none, as they are those of the mean ε", "lowest_plasmon_eV": 15.17, "interband_onset_eV": null, "reflectance_percent": {"450 nm": 51, "550 nm": 31, "633 nm": 66, "650 nm": 72}, "permittivity_at_633_nm": {"ε1": -5.9, "ε2": 4.3}, "dip_in_reflectance": {"wavelength_nm": 530, "reflectance_percent": 29}, "interband_ε2": {"0.5 eV": 35, "0.75 eV": 15, "1 eV": 5.8, "1.25 eV": 3.3, "1.5 eV": 2.2, "2 eV": 3.7, "3 eV": 23, "5 eV": 4.5}, "plasmonic_quality_−ε1/ε2_at_633_nm": 1.4, "colour_CIELAB": {"L*": 69, "a*": 29, "b*": -12, "C*": 32}, "sunlight_absorbed_by_an_opaque_piece_percent": 26, "daylight_through_a_10_nm_film_percent": 54, "width_of_hyperbolic_range_eV": 0.0, "absorption_of_a_small_sphere_in_water_um2_per_um3": {"400 to 700 nm": 20, "700 to 1350 nm": 1.9}, "mean_interband_ε2_from_800_to_2500_nm": 9.9}, "structure": {"cell": {"a": 4.235, "b": 6.024, "c": 12.706}, "sites": [["Pd", "2a", 0, 0, 0], ["Ag", "4i", 0, 0, 0.3339], ["Al", "4h", 0, 0.2617, 0.5], ["Al", "8l", 0, 0.2444, 0.1628]], "relaxed_in": "r²SCAN", "starting_structure": "a calculated one from the Alexandria database"}, "ground_state": {"method": "r²SCAN", "program": "dft", "energy_above_hull_meV_per_atom": 15, "magnetic_order": "none"}, "notes_on_the_results": {"notes": ["The free electrons' plasma energy is 7.87 eV (8.1 along a, 7.7 along b and 7.8 along c). The mean ε₁ first rises through zero at 2.21 eV, but with an ε₂ of 5.7 that is too damped to count as a plasmon. The lowest zero that is sharp, or has little loss, is the plasmon at 15.17 eV.", "Up to 8 eV, the mean ε₂ of the transitions between bands has a local peak of 24 at 3.0 eV. It is already over 1 at 0.3 eV, the lowest energy that is looked at, so no onset is given. A clear window, in which it stays under 1 just above the plasmon, is looked for only where the plasmon lies under 5 eV.", "Between 0.5 and 5 eV, a small sphere of it in water absorbs with its most prominent peak at 2.04 eV, where its cross-section for each volume is 47 μm² per μm³ and ε is −3.8 + 4.6i for the polarisation that absorbs most. By 5 eV that cross-section has risen further, to 110. The sphere's plasmon needs ε₁ near −3.5 and a small ε₂."]}, "run_times": {"this_property": ["r²SCAN single point with independent-particle optics (9 atoms, 432 k-points, 92 bands, k·p interpolation between the k-points): 1.8 min on 4 vCPUs (AMD EPYC)."]}}